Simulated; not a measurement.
{"formula": "Y2VRu3", "space_group": "Cmmm", "property": "Mössbauer parameters", "of": {"nucleus": "99Ru"}, "method": {"name": "r²SCAN", "program": "dft", "known_error": "In our tests its isomer shifts missed 11 measured ones by 0.06 mm/s on average, of a range of 1.9."}, "notes": ["The parameters are for atoms at rest. Velocities are for the γ ray of 89.4 keV. The coupling is eQVzz, for the excited level's tabulated quadrupole moment Q of +231 mb (Stone, IAEA, INDC(NDS)-0833, 2021). A site's number counts its element's sites in the structure's order.", "The isomer shift is against Ru metal, from the density at the nucleus by a straight line that is fitted to the measured shifts of 11 sites. Four of those are complex ions, which we calculated in salts of our own choice. We haven't compared this nucleus's calculated couplings with measured ones."], "caution": "The crystal's structure or ground state is in some doubt; see the notes after the results.", "structure": {"cell": {"a": 4.576, "b": 13.705, "c": 6.669}, "sites": [["Y", "2a", 0, 0, 0], ["Y", "2d", 0, 0, 0.5], ["Y", "4i", 0, 0.3344, 0], ["V", "4j", 0, 0.3279, 0.5], ["Ru", "4l", 0, 0.5, 0.2735], ["Ru", "8n", 0, 0.177, 0.2847]], "relaxed_in": "r²SCAN", "starting_structure": "a guess, made by putting other elements into a known structure and scaling its cell"}, "values": {"sites": {"Ru1": {"isomer_shift_mm_per_s": -0.14, "quadrupole_coupling_mm_per_s": 0.3, "Vzz_1e21_V_per_m2": 3.86, "asymmetry": 0.49, "Vzz_axis": "along a"}, "Ru2": {"isomer_shift_mm_per_s": -0.08, "quadrupole_coupling_mm_per_s": -0.28, "Vzz_1e21_V_per_m2": -3.58, "asymmetry": 0.16, "Vzz_axis": "along a"}}, "mean_isomer_shift_mm_per_s": -0.1}, "ground_state": {"method": "r²SCAN", "program": "dft", "energy_above_hull_meV_per_atom": 103, "magnetic_order": "none"}, "notes_on_the_results": {"notes": ["By Löwdin's projections, Ru1's d orbitals hold 7.50 electrons, and dxy + dx²−y² − (dxz + dyz)/2 − dz² is −0.07, with z along the axis of Vzz; Ru2's d orbitals hold 7.43 electrons, and dxy + dx²−y² − (dxz + dyz)/2 − dz² is +0.03, with z along the axis of Vzz. These counts move charge from anions to cations, so they compare only between sites with like neighbours, and to about 0.03 electron. A positive imbalance makes Vzz more positive, but uneven p orbitals, which aren't counted, often outweigh it.", "The remaining notes are on the crystal's structure and ground state.", "The crystal lies 103 meV per atom above another structure of this formula, one built by analogy with a form of Y₂NpRu₃, in space group P6_3/mmc."]}, "run_times": {"this_property": ["r²SCAN single point with electric field gradients, 2 runs (12 atoms): 12 s (432 k-points) and 23 s (900 k-points) on 16 vCPUs (Intel Xeon).", "r²SCAN single point (12 atoms, 432 k-points): 21 s on 16 vCPUs (Intel Xeon).", "Together these used 15 vCPU-minutes."]}}